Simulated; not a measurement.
{"formula": "C9H13N5O6", "space_group": "P-1", "property": "electric field gradients and quadrupole couplings", "method": {"name": "r²SCAN+rVV10", "program": "dft", "known_error": "In our tests on 74 crystals, 83 quadrupole couplings of various elements lay typically 10% from the measured ones, and within 25% four times in five, though small ones can be far off."}, "notes": ["The gradients are for atoms at rest. Vzz is the tensor's principal value of largest size. A coupling is the size of eQVzz/h, for the isotope's tabulated quadrupole moment Q (Stone, IAEA, INDC(NDS)-0833, 2021). A site's number counts its element's sites in the structure's order.", "Our tests had no ²H, and no ¹⁴N in a molecule. Where water or a CH₃, NH₃ or NH₄ group turns, a measured coupling is an average, and can be far smaller.", "The remaining notes are on the crystal's structure and ground state.", "In a crystal of molecules, the gap in r²SCAN+rVV10 was typically 35 to 45% narrower than by G₀W₀ in our tests."], "caution": "Some of these results are doubtful; see the notes after them.", "structure": {"cell": {"a": 6.806, "b": 8.094, "c": 11.496, "alpha": 111.8, "beta": 91.27, "gamma": 103.98}, "sites": [["C", "2i", 0.0209, 0.2099, 0.2941], ["C", "2i", 0.0904, 0.4736, 0.2413], ["C", "2i", 0.0875, 0.9891, 0.7458], ["C", "2i", 0.1311, 0.3177, 0.4138], ["C", "2i", 0.1989, 0.5864, 0.3579], ["C", "2i", 0.2235, 0.5085, 0.4469], ["C", "2i", 0.2923, 0.7874, 0.384], ["C", "2i", 0.3372, 0.6237, 0.57], ["C", "2i", 0.4694, 0.5757, 0.8524], ["H", "2i", 0.023, 0.0494, 0.6892], ["H", "2i", 0.0734, 0.789, 0.8757], ["H", "2i", 0.0681, 0.5224, 0.1676], ["H", "2i", 0.08, 0.0653, 0.8455], ["H", "2i", 0.2277, 0.3231, 0.571], ["H", "2i", 0.2491, 1.0067, 0.7328], ["H", "2i", 0.228, 0.8194, 0.3096], ["H", "2i", 0.2581, 0.8774, 0.474], ["H", "2i", 0.3558, 0.1725, 0.0251], ["H", "2i", 0.4061, 0.3488, 0.9659], ["H", "2i", 0.4116, 0.7687, 0.5903], ["H", "2i", 0.4582, 0.2487, 0.6901], ["H", "2i", 0.482, 0.2043, 0.2107], ["O", "2i", 0.1401, 0.232, 0.4918], ["O", "2i", 0.1658, 0.7031, 0.0569], ["O", "2i", 0.2244, 0.9415, 1.0063], ["O", "2i", 0.3835, 0.9595, 0.1784], ["O", "2i", 0.3853, 0.4103, 0.8267], ["O", "2i", 0.492, 0.1707, 0.6094], ["N", "2i", 0.0086, 0.2928, 0.2135], ["N", "2i", 0.258, 0.8653, 0.0816], ["N", "2i", 0.3507, 0.5505, 0.6517], ["N", "2i", 0.4169, 0.3075, 0.0392], ["N", "2i", 0.4536, 0.656, 0.7654]], "relaxed_in": "r²SCAN+rVV10", "starting_structure": "a measured one from the Crystallography Open Database"}, "values": {"sites": {"C1": {"Vzz_1e21_V_per_m2": -2.41, "asymmetry": 0.67}, "C2": {"Vzz_1e21_V_per_m2": -3.09, "asymmetry": 0.48}, "C3": {"Vzz_1e21_V_per_m2": 1.38, "asymmetry": 0.37}, "C4": {"Vzz_1e21_V_per_m2": -2.7, "asymmetry": 0.14}, "C5": {"Vzz_1e21_V_per_m2": 2.86, "asymmetry": 0.27}, "C6": {"Vzz_1e21_V_per_m2": 2.36, "asymmetry": 0.33}, "C7": {"Vzz_1e21_V_per_m2": 3.51, "asymmetry": 0.64}, "C8": {"Vzz_1e21_V_per_m2": 1.78, "asymmetry": 0.81}, "C9": {"Vzz_1e21_V_per_m2": 2.49, "asymmetry": 0.67}, "H1": {"Vzz_1e21_V_per_m2": 2.81, "asymmetry": 0.03, "isotope": "2H", "quadrupole_coupling_size_MHz": 0.195, "highest_NQR_line_MHz": 0.147}, "H2": {"Vzz_1e21_V_per_m2": 2.21, "asymmetry": 0.2, "isotope": "2H", "quadrupole_coupling_size_MHz": 0.152, "highest_NQR_line_MHz": 0.122}, "H3": {"Vzz_1e21_V_per_m2": 2.7, "asymmetry": 0.1, "isotope": "2H", "quadrupole_coupling_size_MHz": 0.187, "highest_NQR_line_MHz": 0.145}, "H4": {"Vzz_1e21_V_per_m2": 2.79, "asymmetry": 0.03, "isotope": "2H", "quadrupole_coupling_size_MHz": 0.193, "highest_NQR_line_MHz": 0.146}, "H5": {"Vzz_1e21_V_per_m2": 2.78, "asymmetry": 0.2, "isotope": "2H", "quadrupole_coupling_size_MHz": 0.192, "highest_NQR_line_MHz": 0.153}, "H6": {"Vzz_1e21_V_per_m2": 2.68, "asymmetry": 0.05, "isotope": "2H", "quadrupole_coupling_size_MHz": 0.186, "highest_NQR_line_MHz": 0.141}, "H7": {"Vzz_1e21_V_per_m2": 2.66, "asymmetry": 0.04, "isotope": "2H", "quadrupole_coupling_size_MHz": 0.184, "highest_NQR_line_MHz": 0.14}, "H8": {"Vzz_1e21_V_per_m2": 2.69, "asymmetry": 0.03, "isotope": "2H", "quadrupole_coupling_size_MHz": 0.186, "highest_NQR_line_MHz": 0.141}, "H9": {"Vzz_1e21_V_per_m2": 3.06, "asymmetry": 0.22, "isotope": "2H", "quadrupole_coupling_size_MHz": 0.212, "highest_NQR_line_MHz": 0.17}, "H10": {"Vzz_1e21_V_per_m2": 2.98, "asymmetry": 0.21, "isotope": "2H", "quadrupole_coupling_size_MHz": 0.206, "highest_NQR_line_MHz": 0.165}, "H11": {"Vzz_1e21_V_per_m2": 2.61, "asymmetry": 0.1, "isotope": "2H", "quadrupole_coupling_size_MHz": 0.181, "highest_NQR_line_MHz": 0.14}, "H12": {"Vzz_1e21_V_per_m2": 3.53, "asymmetry": 0.16, "isotope": "2H", "quadrupole_coupling_size_MHz": 0.244, "highest_NQR_line_MHz": 0.193}, "H13": {"Vzz_1e21_V_per_m2": 2.61, "asymmetry": 0.28, "isotope": "2H", "quadrupole_coupling_size_MHz": 0.18, "highest_NQR_line_MHz": 0.148}, "O1": {"Vzz_1e21_V_per_m2": 14.2, "asymmetry": 0.44, "isotope": "17O", "quadrupole_coupling_size_MHz": 8.76, "highest_NQR_line_MHz": 2.54}, "O2": {"Vzz_1e21_V_per_m2": -21.0, "asymmetry": 0.96, "isotope": "17O", "quadrupole_coupling_size_MHz": 13.0, "highest_NQR_line_MHz": 3.45}, "O3": {"Vzz_1e21_V_per_m2": 22.0, "asymmetry": 0.57, "isotope": "17O", "quadrupole_coupling_size_MHz": 13.6, "highest_NQR_line_MHz": 3.87}, "O4": {"Vzz_1e21_V_per_m2": 21.4, "asymmetry": 0.83, "isotope": "17O", "quadrupole_coupling_size_MHz": 13.2, "highest_NQR_line_MHz": 3.6}, "O5": {"Vzz_1e21_V_per_m2": -12.4, "asymmetry": 0.8, "isotope": "17O", "quadrupole_coupling_size_MHz": 7.68, "highest_NQR_line_MHz": 2.1}, "O6": {"Vzz_1e21_V_per_m2": -16.5, "asymmetry": 0.98, "isotope": "17O", "quadrupole_coupling_size_MHz": 10.2, "highest_NQR_line_MHz": 2.72}, "N1": {"Vzz_1e21_V_per_m2": 2.36, "asymmetry": 0.09, "Vzz_axis": "at 86° to the line to its nearest atom, an H", "isotope": "14N", "quadrupole_coupling_size_MHz": 1.17, "highest_NQR_line_MHz": 0.902}, "N2": {"Vzz_1e21_V_per_m2": 0.67, "asymmetry": 0.09, "Vzz_axis": "at 75° to its shortest bond (to O)", "isotope": "14N", "quadrupole_coupling_size_MHz": 0.331, "highest_NQR_line_MHz": 0.256}, "N3": {"Vzz_1e21_V_per_m2": -10.6, "asymmetry": 0.19, "Vzz_axis": "at 45° to its shortest bond (to C)", "isotope": "14N", "quadrupole_coupling_size_MHz": 5.26, "highest_NQR_line_MHz": 4.19}, "N4": {"Vzz_1e21_V_per_m2": -6.82, "asymmetry": 0.43, "Vzz_axis": "at 87° to the line to its nearest atom, an H", "isotope": "14N", "quadrupole_coupling_size_MHz": 3.37, "highest_NQR_line_MHz": 2.89}, "N5": {"Vzz_1e21_V_per_m2": -9.01, "asymmetry": 0.66, "Vzz_axis": "at 90° to the line to its nearest atom, an H", "isotope": "14N", "quadrupole_coupling_size_MHz": 4.45, "highest_NQR_line_MHz": 4.07}}}, "ground_state": {"method": "r²SCAN+rVV10", "program": "dft", "energy_above_hull_meV_per_atom": 307, "magnetic_order": "none"}, "notes_on_the_results": {"notes": ["By Löwdin's projections, N3's p orbital along the axis of Vzz holds 1.55 electrons, and the two across it 1.10 each on average; N4's p orbital along the axis of Vzz holds 1.65 electrons, and the two across it 1.30 each on average; N5's p orbital along the axis of Vzz holds 1.60 electrons, and the two across it 1.18 each on average. These counts move charge from anions to cations, so they compare only between sites with like neighbours, and to about 0.03 electron. In our tests such counts followed large changes of a gradient, but not always those of about 10%.", "Where the asymmetry is near 1, Vzz's sign and axis say little.", "The remaining notes are on the crystal's structure and ground state.", "Its volume ends 7% smaller than in the measured structure from which it began. The calculation leaves out thermal and zero-point expansion."]}, "run_times": {"this_property": ["r²SCAN+rVV10 single point with electric field gradients (66 atoms, 72 k-points): 51 s on 16 vCPUs (Intel Xeon).", "r²SCAN+rVV10 single point (66 atoms, 72 k-points): 74 s on 16 vCPUs (Intel Xeon).", "Together these used 33 vCPU-minutes."]}}